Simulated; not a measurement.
{"formula": "K3TiCl6", "space_group": "P2_1/c", "property": "refractive index and optical absorption", "method": {"name": "r²SCAN+U+rVV10 by independent particles, moved to HSE06's gap, without excitons, local fields, phonons or spin–orbit coupling", "program": "dft", "known_error": "We have no test on magnets, and in our tests on 54 other crystals with direct gaps over 1.2 eV, it missed the refractive index measured below the gap by 3% on average."}, "notes": ["In a magnet one shift for all transitions is crude, and those within an ion's own shell, which colour many such crystals, are missing.", "The onsets share the error of HSE06's gap. In our tests on 44 magnetic insulators of 3d metals, HSE06 missed the measured gap, mostly an edge of absorption, by 0.7 eV on average, and was usually too wide.", "The remaining notes are on the crystal's structure and ground state.", "In our tests on five chlorides and bromides, the gap in r²SCAN with a U was up to 1.5 eV too narrow.", "r²SCAN+U+rVV10 can choose the wrong magnetic order, or give one to a crystal that really has none.", "A U can give moments to a compound with one d electron that really has none, as it does the metal SrVO₃, and VO₂, whose ions really pair."], "caution": "The crystal's structure or ground state is in some doubt; see the notes after the results.", "values": {"refractive_index_at_long_wavelengths": 1.7, "electronic_permittivity": 2.89, "refractive_index_at_589_nm": 1.73, "refractive_index_at_589_nm_by_polarisation": {"at 37° from c": 1.72, "along b": 1.72, "at 19° from a": 1.75}, "birefringence_at_long_wavelengths": 0.029, "birefringence_at_589_nm": 0.035, "abbe_number": 31, "onset_of_direct_absorption_at_1_per_μm_eV": 4.66, "onset_above_band_gap_eV": 1.85, "onset_of_direct_absorption_at_10_per_μm_eV": 4.81, "direct_absorption_at_589_nm_per_μm": 0, "efficiency_of_an_ideal_solar_cell_0.5_μm_thick_by_direct_absorption_percent": 0.9}, "structure": {"cell": {"a": 12.515, "b": 7.498, "c": 11.935, "beta": 107.92}, "sites": [["K", "4e", 0.0949, 0.0509, 0.3571], ["K", "4e", 0.3161, 0.5647, 0.2636], ["K", "4e", 0.3193, 0.0717, 0.1181], ["Ti", "2a", 0, 0, 0], ["Ti", "2d", 0.5, 0, 0.5], ["Cl", "4e", 0.096, 0.2236, 0.6005], ["Cl", "4e", 0.1202, 0.5045, 0.3797], ["Cl", "4e", 0.1298, 0.6829, 0.6511], ["Cl", "4e", 0.3499, 0.2084, 0.3957], ["Cl", "4e", 0.3523, 0.7008, 0.0081], ["Cl", "4e", 0.4987, 0.6354, 0.8112]], "relaxed_in": "r²SCAN+U+rVV10 (U = 1.4 eV on Ti)", "starting_structure": "a calculated one from the Materials Project"}, "ground_state": {"method": "r²SCAN+U+rVV10", "program": "dft", "energy_above_hull_meV_per_atom": 0, "magnetic_order": "ferromagnetic", "kind_of_order_is_decided_in_this_method": false}, "notes_on_the_results": {"notes": ["Every transition is moved up by 0.99 eV, which makes the least direct gap 2.81 eV, as in HSE06. That is also its band gap.", "The transition across r²SCAN+U+rVV10's least direct gap, at Γ, is forbidden or nearly so: its Kane energy 2|p|²/m is under 0.01 eV. The first transition at that point whose mean Kane energy is 1 eV or more lies 1.98 eV higher.", "Direct absorption that is under 1 per μm, but can still matter in a thick piece, begins at the least direct gap of 2.81 eV.", "Some polarisation reaches 1 per μm at 4.61 eV, and at 4.70 eV all of them do, a spread of 0.09 eV. The first polarisation lies at 24° from a and the last at 36° from c, 84° apart.", "Up to 10 eV, the mean ε₂, smoothed by 0.1 eV, has peaks of 1.5 at 5.5 eV, 1.6 at 6.1 eV, 2.4 at 6.9 eV and 1.9 at 8.3 eV.", "Sunlight (AM1.5G) offers 3.1 mA/cm² above the band gap of 2.81 eV, of which a film 500 nm thick on a mirror, with no reflection at its front, absorbs 0.4. With only the radiative loss of a perfect absorber with that gap, a film's efficiency would be 0.9%.", "The remaining notes are on the crystal's structure and ground state.", "Learned potentials relaxed some other structures of this formula and put them higher, and DFT didn't calculate them, so one may still be lower.", "The magnetic order is undecided, since the lowest states are too close to rank with confidence. The spins lie 7.0 Å or more apart and hardly couple, so they would be paramagnetic at all but the lowest temperatures.", "The gap depends on the order: in r²SCAN+U+rVV10 and on the same k-points, another state, with opposed spins and no net moment, has a gap that is 0.09 eV wider."]}, "run_times": {"this_property": ["HSE06 single point with band energies (40 atoms, 9 k-points, bands at 7 k-points, spin-polarised): 1.9 min on 32 vCPUs (AMD EPYC).", "r²SCAN+U+rVV10 single point with independent-particle optics (40 atoms, 36 k-points, 18-point k-mesh for the optics, 374 bands, k·p interpolation between the k-points, spin-polarised): 3.0 min on 16 vCPUs (AMD EPYC).", "r²SCAN+U+rVV10 single point with independent-particle optics (40 atoms, 36 k-points, 1 k-point for the optics, 91 empty bands, spin-polarised): 4.8 min on 16 vCPUs (AMD EPYC).", "Together these used 3.1 vCPU-hours."]}}